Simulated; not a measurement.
{"property": "core-level binding energies and their shifts (XPS)", "surface": "bare Al(111)", "species": "What this step leaves on the surface.", "step": "Dissociative adsorption, on bare Al(111): BH₃ monomer dissociates at its bond to H", "equation": "BH₃ → BH₂* + H*", "notation": "A star marks what is bound to the surface. BH₃ arrives as a monomer. Such compounds can form dimers or chains, and the energies leave out what it takes to part those.", "molecules": ["BH₃, borane"], "structure_from": "r²SCAN+rVV10 in our DFT code relaxed it, after a search with a learned potential. In that functional the step's energy is -0.74 eV, where a negative one is downhill. That doesn't show that the step occurs, and the product may have lower forms.", "series": ["Core levels after a step on several surfaces: BH₃ monomer dissociates at its bond to H, changing the surface", "Core levels after a step on bare Al(111): BL₃ dissociates at its bond to L, changing the ligand L"], "slab": "The slab was cut from the bulk crystal, with 4 atomic layers. The lowest 2 are held at the bulk's places. Here its cell has 64 Al, B and 3 H in all, on 1.10 nm², which makes 0.91 of the added species per nm².", "definition": "A binding energy is the energy that takes one electron out of that atom's core shell, with the other electrons relaxed and the nuclei held, as in the main line of an X-ray photoelectron spectrum (XPS). It counts from the Fermi level. For a shift from a gas, the clean face's work function is added. A shift is this line less the other, so that a positive one is a higher binding energy. Its initial-state part is the change in the depth of the shell's Kohn–Sham level without a hole, and its final-state part is the rest, which is negative where the hole is better screened. Satellites, multiplets and vibrations are left out.", "method": "Plane-wave PAW DFT in VASP 6.6.1, in r²SCAN, RPBE and PBEsol, all on that one structure, with a cutoff of 450 eV, real-space projectors, Gaussian smearing of 0.15 eV, a Γ-centred 3×3 mesh, and the Coulomb kernel cut off across the vacuum. The PAW files are Al_GW, B and H. Each energy is the difference of two self-consistent total energies, with and without the hole (ΔSCF). The hole is spherical and has no spin, and the rest of the core is frozen. The runs have no spin. The electron goes to the Fermi level. Our own classical correction, for a charge and its mirror image with the calculated dipole, takes out the repulsion of the hole's periodic images. Charges are Bader's, from critic2, and count the hole's own. They're only a rough guide to a shift, since a hole makes its atom's basin swell, and the border between two atoms of one element moves easily. So a species' gain of Bader electrons overstates what the hole draws from the slab, most of all where its atom is bonded to the surface. A bond here is a distance within about 0.4 Å of the sum of two covalent radii.", "scale": "The calculation gives only differences, so each functional is made to match one measured line of each element, which no shift depends on: B 1s at 199.98 eV in BCl3 gas (as given by Beach, 1985); Al 2p3/2 at 72.7 eV from the Fermi level in aluminium (as given by Preobrajenski et al., 2021).", "known_errors": "Our lab check was on faces of metals, clean and with atoms or small molecules. r²SCAN missed 19 measured shifts of the substrate's own top atoms by 0.07 eV on average, or 20% of their mean size (RPBE by 0.06 eV and PBEsol by 0.06 eV), and by 0.1 at most, and had the right sign in 15 of the 15 of 0.2 eV or more. It missed 34 binding energies by 0.20 eV on average, or 0.05% (RPBE by 0.26 eV and PBEsol by 0.27 eV), and by 0.7 at most. In a change of those from one species or surface to another it missed by 0.29 eV, or 23% of the changes' mean size. That met our own marks. It had no case like this one, with such a species on this sort of substrate, so these values' errors may be larger. On the molecules by which we chose the PAW files, r²SCAN's shifts differed on average from those of all-electron PySCF, whose whole core relaxes, by 0.10 eV for B (3%; 5 molecules; 0.12 eV in the final-state part alone) and 0.15 eV for Al (6%; 6 molecules; 0.09 eV in the final-state part alone). In tests on Al, Cu or Ru, a line moved by 0.02 eV on average and 0.07 at most with the holes twice as far apart, at the same coverage (6 holes, in PBEsol); by 0.01 eV on average and 0.02 at most with a finer k-mesh (6 holes, in PBEsol); by 0.04 eV on average and 0.14 at most with a cutoff of 600 eV and exact projectors (6 holes, in r²SCAN). At the top of a tall species the holes' distance moved one by 0.11 eV. No thicker slab of a metal was tested. No shift of a surface species from a free molecule was checked against measurements, and such a one also has the error of the face's vacuum level. The lines are for this coverage, and include the field of the species in the other cells. In three PBEsol tests outside metals, a quarter of the coverage moved a line by 0.14 to 0.37 eV, or 14 to 27% of the species' change to the vacuum level. A line also depends on its structure: bonds 0.02 Å shorter moved one molecule's Hf 4f by 0.22 eV.", "substrate": {"about": "Its own lines are of a hole in a supercell of 64 atoms of the bulk crystal, at the slab's calculated lattice. The scales' crystals have lattices of their own, so even a pure metal's line can differ a little from the one that sets its scale.", "binding_energy_eV": {"Al 2p3/2": {"r²SCAN": 72.65, "RPBE": 72.64, "PBEsol": 72.64}}, "clean_face's_work_function_eV": {"r²SCAN": 4.07, "RPBE": 3.97, "PBEsol": 4.1}, "work_function_with_the_species_in_r²SCAN_eV": 4.16}, "lines": [{"line": "B 1s", "atom": "B1", "which_is": "B in BH2, bonded to 2 H, and to 3 Al of the surface", "atoms_like_it_with_itself": 1, "bond_lengths_ang": {"H": [1.2, 1.24], "surface Al": [2.15, 2.17, 2.18]}, "height_over_the_clean_face's_outermost_heavy_atom_ang": 1.4, "binding_energy_eV": {"r²SCAN": 187.35, "RPBE": 187.81, "PBEsol": 187.81}, "shifts": [{"from": "free BH3's B bonded to 3 H", "eV": {"r²SCAN": -6.42, "RPBE": -6.44, "PBEsol": -6.28}, "initial-state_part_in_r²SCAN_eV": -0.95, "final-state_part_in_r²SCAN_eV": -5.47}], "in_r²SCAN": {"bader_charge_without_and_with_the_hole_e": [-0.55, -1.54], "species'_gain_of_bader_electrons_with_the_hole": 0.78, "correction_for_the_hole's_images_already_included_eV": 0.0}}, {"line": "Al 2p3/2", "atom": "Al2", "which_is": "surface Al bonded to 9 Al, and to B of the species", "atoms_like_it_with_itself": 1, "bond_lengths_ang": {"Al": "2.73 to 2.95", "species B": [2.15]}, "height_over_the_clean_face's_outermost_heavy_atom_ang": 0.1, "binding_energy_eV": {"r²SCAN": 72.45, "RPBE": 72.5, "PBEsol": 72.52}, "shifts": [{"from": "the substrate's own line", "eV": {"r²SCAN": -0.2, "RPBE": -0.15, "PBEsol": -0.12}, "initial-state_part_in_r²SCAN_eV": -0.26, "final-state_part_in_r²SCAN_eV": 0.06}], "in_r²SCAN": {"bader_charge_without_and_with_the_hole_e": [0.73, -0.9], "correction_for_the_hole's_images_already_included_eV": 0.0}}, {"line": "Al 2p3/2", "atom": "Al3", "which_is": "surface Al bonded to 9 Al, and to B of the species", "atoms_like_it_with_itself": 2, "bond_lengths_ang": {"Al": "2.80 to 2.95", "species B": [2.18]}, "height_over_the_clean_face's_outermost_heavy_atom_ang": 0.0, "binding_energy_eV": {"r²SCAN": 72.86, "RPBE": 72.87, "PBEsol": 72.87}, "shifts": [{"from": "the substrate's own line", "eV": {"r²SCAN": 0.21, "RPBE": 0.23, "PBEsol": 0.22}, "initial-state_part_in_r²SCAN_eV": 0.18, "final-state_part_in_r²SCAN_eV": 0.03}], "in_r²SCAN": {"bader_charge_without_and_with_the_hole_e": [0.94, -0.53], "range_of_the_like_atoms'_initial-state_shifts_from_this_one_eV": [0.0, 0.13], "correction_for_the_hole's_images_already_included_eV": 0.0}}], "agreement_of_the_functionals": {"shifts_whose_sign_they_agree_on": 3, "shifts_whose_sign_they_disagree_on": 0, "their_mean_span": "0.09 eV, or 4% of the shifts' mean size"}, "clean_face's_top_atoms'_binding_energies_in_r²SCAN_eV": ["Al bonded to 9 Al, 0.0 Å deep: 72.58", "Al bonded to 12 Al, 2.3 Å deep: 72.63"], "structure": {"about": "In Å, with z along the outward normal. The atoms with lines are numbered, and the rest of the species and the slab's nearest atoms follow.", "cell_ang": [[11.281, 0.0, 0.0], [-5.641, 9.77, 0.0], [0.0, 0.0, 20.0]], "atoms": ["B1 0.00 0.00 0.00", "Al2 1.45 0.86 -1.32", "Al3 -0.05 -1.68 -1.39", "H -0.89 0.73 0.45", "H 0.38 -0.72 0.89", "Al -1.49 0.74 -1.38", "H -1.58 -2.57 -0.57", "Al 2.78 3.25 -1.43", "Al 4.21 0.78 -1.44", "Al 1.35 -4.11 -1.43", "Al -0.08 -3.29 -3.73", "Al 1.34 -0.84 -3.72", "Al 2.75 1.59 -3.74", "Al -1.48 -0.86 -3.71", "Al -0.06 3.27 -1.49", "Al 2.79 -1.68 -1.49", "Al -1.47 -4.17 -1.45", "Al -0.07 1.58 -3.70", "Al -2.98 -1.66 -1.48"]}, "run_times": ["the ground state of a slab in VASP, in PBEsol and then RPBE and then r²SCAN (68 atoms): 516 s on 16 vCPUs (AMD EPYC).", "a core hole of a slab in VASP, in PBEsol and then RPBE and then r²SCAN, 3 runs (68 atoms): 353 to 526 s each on 16 vCPUs (AMD EPYC, Intel Xeon)."]}